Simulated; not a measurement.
{"material": "amorphous Ta₀.₆Sc₀.₄O₂.₁ on 4H-SiC", "family": "amorphous insulators on GaN and silicon carbide", "design": {"channel": "4H-SiC", "host": "Ta", "guest": "Sc", "share": 0.4, "nitrogen": 0}, "what": "one cell of amorphous Ta₀.₆Sc₀.₄O₂.₁", "formula": "Sc13Ta19O67", "method": "Quenched from the melt with the learned potential PET-MAD, which also gave the vibrations, and relaxed with its cell in r²SCAN (our DFT code). The gap with vibrations is from one snapshot, so its difference from the gap at rest is noisy. A gap is at Γ. It passes over one filled level for every 20 anions, and up to as many empty ones that are spread over fewer than ten atoms. The optical permittivity is from r²SCAN in VASP.", "check_against_measurements": {"summary": "Barriers for holes were compared with 18 photoemission values from three groups, mostly of simple oxides on GaN. A change of insulator within one group's values was 0.63 eV off, against 1.03 eV for predicting no change, but among the metal oxides alone it was hardly better than predicting no change. Barriers for electrons failed the same check (1.6 eV off, no better than no change), and oxynitrides, the interface's own dipole and the other properties are unchecked.", "properties": {"barrier for holes": {"bar": "missed, with an error in a change of 0.63 eV, where 0.5 was allowed and predicting no change gives 1.03", "least_change_taken_as_resolved": "0.65 eV"}}, "failed": {"barrier for electrons": "an error in a change of 1.63 eV, against a bar of 0.50 and 1.60 for predicting no change"}}, "known_limit": "Against 12 measured cases on GaN and SiC, ten of this method's conduction edges were within about 0.8 eV, as often high as low. MgO's was about 3 eV too low, and that of an oxide of Al and Ti 1.5 eV too high. So a change in the barrier for electrons between insulators was no better than predicting none.", "caveats": ["By our own rule, a cell is partly crystallised if its cations' strongest Bragg peak is over half a perfect crystal's. Glassy ones have 0.15 to 0.4 of it, and some lie between.", "The hybrid's gaps of these glasses can miss those of real films by about 2 eV either way. Silica's is 9.9 eV against a measured 8.9 (Afanas'ev and Stesmans, 2000), and MgO's barriers on GaN are 2.3 eV for holes and 0.1 for electrons, against a measured 1.2 and 2.8 (Supardan and colleagues, 2019)."], "quench_ps": 13.8, "partly_crystallised": false, "density_g_cm3": 5.63, "optical_permittivity_zz": 3.694, "gap_ev": {"r2scan": 4.387, "hse06": 5.495, "dielectric_dependent_pbe0": 6.464, "dielectric_dependent_pbe0_with_vibrations": 6.115}, "cations": {"Sc": {"anions_around": 6.0, "median_bond_angstrom": 2.119}, "Ta": {"anions_around": 5.632, "median_bond_angstrom": 1.961}}, "largest_force_left_ev_angstrom": 0.059, "structure_from_learned_potential": {"lattice_angstrom": [[11.49, 0.0, 0.0], [0.0, 11.49, 0.0], [0.0, 0.0, 11.49]], "sites_fractional": [["Sc", 0.1294, 0.6142, 0.3958], ["Sc", 0.3322, 0.1246, 0.1917], ["Sc", 0.5119, 0.366, 0.1478], ["Ta", 0.8943, 0.0431, 0.9075], ["Ta", 0.3217, 0.8055, 0.2899], ["O", 0.343, 0.313, 0.1796], ["O", 0.4504, 0.5108, 0.0457], ["Sc", 0.9122, 0.3608, 0.3422], ["O", 0.4237, 0.1626, 0.5759], ["O", 0.2069, 0.1284, 0.7839], ["O", 0.1729, 0.0926, 0.1119], ["O", 0.8207, 0.8917, 0.9709], ["O", 0.171, 0.5211, 0.553], ["Sc", 0.564, 0.1573, 0.9579], ["O", 0.2744, 0.915, 0.9119], ["O", 0.9015, 0.8691, 0.3892], ["O", 0.0458, 0.3097, 0.201], ["O", 0.0951, 0.3528, 0.9662], ["Ta", 0.7622, 0.5873, 0.2368], ["O", 0.8602, 0.7178, 0.1552], ["O", 0.0765, 0.4288, 0.3829], ["O", 0.475, 0.3086, 0.9815], ["Sc", 0.5069, 0.668, 0.0908], ["O", 0.3594, 0.3933, 0.6016], ["Ta", 0.7687, 0.9918, 0.6068], ["O", 0.1961, 0.7793, 0.7431], ["Ta", 0.61, 0.4252, 0.4063], ["Ta", 0.2618, 0.7248, 0.8912], ["O", 0.7461, 0.925, 0.2186], ["O", 0.9306, 0.0955, 0.0764], ["O", 0.7703, 0.4699, 0.3891], ["O", 0.646, 0.2552, 0.1131], ["O", 0.5499, 0.3001, 0.3297], ["O", 0.1532, 0.4899, 0.1607], ["O", 0.0715, 0.3636, 0.7151], ["Ta", 0.0366, 0.7078, 0.1541], ["Ta", 0.0286, 0.9187, 0.474], ["O", 0.8753, 0.4717, 0.1973], ["O", 0.9914, 0.6412, 0.2993], ["O", 0.2926, 0.4728, 0.3654], ["Ta", 0.1253, 0.2629, 0.8291], ["O", 0.6818, 0.6491, 0.0969], ["O", 0.1783, 0.2345, 0.5362], ["O", 0.3058, 0.9005, 0.4291], ["Ta", 0.3977, 0.4318, 0.8995], ["Ta", 0.0099, 0.4329, 0.0778], ["Ta", 0.7423, 0.8248, 0.0908], ["O", 0.9393, 0.3141, 0.5095], ["Ta", 0.7233, 0.8733, 0.3796], ["O", 0.8084, 0.014, 0.7681], ["O", 0.2826, 0.3309, 0.8465], ["Sc", 0.4695, 0.0391, 0.7181], ["O", 0.4095, 0.7441, 0.9607], ["O", 0.4969, 0.4346, 0.7728], ["O", 0.9809, 0.1744, 0.8512], ["O", 0.0962, 0.0224, 0.3682], ["O", 0.6083, 0.04, 0.6175], ["Ta", 0.2115, 0.3715, 0.264], ["Ta", 0.272, 0.805, 0.5777], ["O", 0.8562, 0.2135, 0.2592], ["O", 0.4466, 0.7188, 0.2436], ["O", 0.4562, 0.086, 0.0783], ["O", 0.5022, 0.532, 0.4651], ["O", 0.2999, 0.6891, 0.4376], ["O", 0.5812, 0.8401, 0.0641], ["Sc", 0.1504, 0.9353, 0.0435], ["Ta", 0.4872, 0.3008, 0.6542], ["Ta", 0.343, 0.54, 0.5276], ["O", 0.5201, 0.0007, 0.8756], ["O", 0.398, 0.0955, 0.351], ["O", 0.9373, 0.0052, 0.579], ["O", 0.1991, 0.2075, 0.3136], ["O", 0.9955, 0.5891, 0.034], ["O", 0.1589, 0.7417, 0.0146], ["O", 0.286, 0.5652, 0.8772], ["O", 0.1042, 0.7678, 0.5012], ["O", 0.8719, 0.3397, 0.025], ["O", 0.7457, 0.1221, 0.9658], ["Ta", 0.0878, 0.3619, 0.5485], ["Sc", 0.5483, 0.0799, 0.4421], ["Sc", 0.1686, 0.963, 0.7723], ["O", 0.6125, 0.3342, 0.5552], ["O", 0.7445, 0.843, 0.5581], ["O", 0.3119, 0.9127, 0.1652], ["O", 0.3742, 0.9052, 0.6561], ["O", 0.719, 0.7083, 0.3423], ["O", 0.6124, 0.4997, 0.2397], ["O", 0.5244, 0.2041, 0.7803], ["Sc", 0.4363, 0.9267, 0.0032], ["Sc", 0.0465, 0.1293, 0.2219], ["O", 0.188, 0.7185, 0.2489], ["Sc", 0.2556, 0.0956, 0.4553], ["O", 0.1659, 0.9582, 0.5915], ["Ta", 0.8045, 0.2157, 0.1004], ["O", 0.0308, 0.869, 0.1512], ["O", 0.5659, 0.9141, 0.3892], ["O", 0.0403, 0.9556, 0.8964], ["O", 0.3557, 0.6613, 0.6375], ["O", 0.7386, 0.0431, 0.4443]]}, "structure_after_r2scan": {"lattice_angstrom": [[11.541, -0.112, -0.337], [-0.112, 11.303, 0.118], [-0.337, 0.118, 11.53]], "sites_fractional": [["Sc", 0.1294, 0.6083, 0.3909], ["Sc", 0.3256, 0.1302, 0.1793], ["Sc", 0.5184, 0.3626, 0.1522], ["Ta", 0.8871, 0.0422, 0.9145], ["Ta", 0.3202, 0.8078, 0.2895], ["O", 0.3439, 0.3233, 0.1759], ["O", 0.4452, 0.5103, 0.0517], ["Sc", 0.9046, 0.363, 0.3531], ["O", 0.4287, 0.1526, 0.5715], ["O", 0.1813, 0.1264, 0.7885], ["O", 0.1661, 0.0891, 0.1062], ["O", 0.8046, 0.89, 0.9673], ["O", 0.1742, 0.5158, 0.5443], ["Sc", 0.5606, 0.1537, 0.9561], ["O", 0.2597, 0.912, 0.9054], ["O", 0.9106, 0.8619, 0.3957], ["O", 0.0652, 0.3062, 0.1554], ["O", 0.0589, 0.4026, 0.9295], ["Ta", 0.7682, 0.593, 0.2447], ["O", 0.8559, 0.7222, 0.1617], ["O", 0.0769, 0.4064, 0.371], ["O", 0.4995, 0.318, 0.9824], ["Sc", 0.5016, 0.67, 0.1049], ["O", 0.3537, 0.3755, 0.5733], ["Ta", 0.79, 0.9967, 0.6025], ["O", 0.2043, 0.7801, 0.7331], ["Ta", 0.615, 0.4323, 0.4167], ["Ta", 0.2527, 0.7222, 0.891], ["O", 0.7592, 0.9355, 0.2142], ["O", 0.9229, 0.0879, 0.0841], ["O", 0.7732, 0.4797, 0.4036], ["O", 0.6468, 0.2375, 0.139], ["O", 0.566, 0.2895, 0.3513], ["O", 0.1263, 0.5126, 0.1615], ["O", 0.1025, 0.3544, 0.7112], ["Ta", 0.031, 0.6972, 0.1523], ["Ta", 0.0402, 0.9115, 0.4806], ["O", 0.8614, 0.4652, 0.2025], ["O", 0.9818, 0.6338, 0.3028], ["O", 0.2837, 0.4838, 0.3549], ["Ta", 0.1171, 0.2633, 0.8441], ["O", 0.6755, 0.6501, 0.1045], ["O", 0.1706, 0.2138, 0.5307], ["O", 0.3141, 0.9035, 0.4245], ["Ta", 0.3851, 0.4264, 0.9131], ["Ta", 0.9905, 0.437, 0.0612], ["Ta", 0.7355, 0.8283, 0.0935], ["O", 0.9425, 0.3228, 0.521], ["Ta", 0.7364, 0.8848, 0.377], ["O", 0.8107, 0.0343, 0.7666], ["O", 0.267, 0.3123, 0.9196], ["Sc", 0.504, 0.0285, 0.7056], ["O", 0.3986, 0.7419, 0.9692], ["O", 0.456, 0.4204, 0.7711], ["O", 0.9741, 0.1843, 0.874], ["O", 0.0979, 0.0221, 0.3716], ["O", 0.6337, 0.0575, 0.6003], ["Ta", 0.2062, 0.3772, 0.2485], ["Ta", 0.2903, 0.8038, 0.5797], ["O", 0.8824, 0.2143, 0.2618], ["O", 0.4439, 0.7202, 0.2534], ["O", 0.4418, 0.0915, 0.066], ["O", 0.5047, 0.5363, 0.466], ["O", 0.3072, 0.6911, 0.4404], ["O", 0.5728, 0.8444, 0.0753], ["Sc", 0.1456, 0.9297, 0.0368], ["Ta", 0.4829, 0.2991, 0.6533], ["Ta", 0.3478, 0.5383, 0.5224], ["O", 0.5176, 0.9939, 0.8744], ["O", 0.3962, 0.1029, 0.341], ["O", 0.97, 0.963, 0.6182], ["O", 0.2012, 0.2136, 0.3052], ["O", 0.9621, 0.5987, 0.0289], ["O", 0.1502, 0.7305, 0.0083], ["O", 0.2798, 0.5597, 0.8744], ["O", 0.116, 0.7646, 0.4967], ["O", 0.8511, 0.3378, 0.0261], ["O", 0.7373, 0.1218, 0.9703], ["Ta", 0.0994, 0.3527, 0.5444], ["Sc", 0.5448, 0.1124, 0.4299], ["Sc", 0.1392, 0.9612, 0.7572], ["O", 0.6116, 0.3471, 0.5726], ["O", 0.7443, 0.8496, 0.5544], ["O", 0.3085, 0.9113, 0.1587], ["O", 0.4158, 0.8859, 0.6424], ["O", 0.7174, 0.719, 0.3418], ["O", 0.6097, 0.4986, 0.2505], ["O", 0.5266, 0.1987, 0.779], ["Sc", 0.4256, 0.9273, 0.9981], ["Sc", 0.0492, 0.1299, 0.22], ["O", 0.1827, 0.7195, 0.2528], ["Sc", 0.2615, 0.0921, 0.451], ["O", 0.1956, 0.9602, 0.5881], ["Ta", 0.8003, 0.2079, 0.1086], ["O", 0.0311, 0.8604, 0.1421], ["O", 0.5917, 0.953, 0.376], ["O", 0.0245, 0.9529, 0.8939], ["O", 0.3598, 0.6472, 0.6418], ["O", 0.7974, 0.0502, 0.4493]]}, "run_times": ["r²SCAN and HSE06 on the channel's crystal in our DFT code (8 atoms): 8 s on 16 vCPUs (Intel Xeon).", "melt, quench and vibrations of the glass with PET-MAD, 6 runs (99 atoms): 2,067 to 2,148 s each on 4 vCPUs (AMD EPYC).", "r²SCAN relaxation of the glass in our DFT code, 6 runs (99 atoms): 135 to 538 s each on 16 vCPUs (AMD EPYC, Intel Xeon).", "levels of the glass in our DFT code, once with HSE06 and twice with dielectric-dependent PBE0, 6 runs (99 atoms): 218 to 419 s each on 16 vCPUs (AMD EPYC).", "melt and quench of the insulator on the channel with PET-MAD, 10 runs (273 atoms): 641 to 1,778 s each on 16 vCPUs (AMD EPYC, Intel Xeon).", "r²SCAN relaxation of the stack in our DFT code, 10 runs (369 atoms): 207 to 399 s each on 16 vCPUs (AMD EPYC, Intel Xeon)."]}